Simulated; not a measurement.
{"formula": "ScTiCoRu", "space_group": "F-43m", "property": "plasma frequency and Fermi velocity", "method": {"name": "r²SCAN", "program": "The DFT code and BoltzTraP2 26.3.1", "known_error": "In our tests on 28 metals, its plasma frequencies missed the measured ones by 13% in the median and were mostly too high, most of all in the magnets Fe and FeSn, at 1.7 and 2.6 times the measured."}, "notes": ["BoltzTraP2 interpolated the bands from 168 irreducible k-points. The sums over the Fermi surface are at 300 K, without spin–orbit coupling, averaged over magnetic domains. The plasma frequency is Drude's, unscreened. All electrons are taken to have one mean free path λ, which isn't calculated. Correlations that make electrons heavier are left out.", "These are the figures of the magnetic order that is given, and can change much with that order.", "The remaining notes are on the crystal's structure and ground state.", "r²SCAN puts the magnetic metals Cr, Fe and Co too low in energy beside many of their compounds, so one that has been made can seem unstable, most of all where that element is among its competing phases.", "r²SCAN can give a metal moments that are too large, or that the real one lacks, and can choose the wrong order."], "values": {"plasma_frequency_eV": 3.74, "rms_fermi_velocity_1e5_m_per_s": 4.85, "resistivity_times_mean_free_path_1e-16_ohm_m2": 18.2}, "structure": {"cell": {"a": 6.186}, "sites": [["Sc", "4a", 0, 0, 0], ["Ti", "4b", 0.5, 0.5, 0.5], ["Co", "4c", 0.25, 0.25, 0.25], ["Ru", "4d", 0.75, 0.75, 0.75]], "relaxed_in": "r²SCAN", "starting_structure": "a calculated one from the Alexandria database"}, "ground_state": {"method": "r²SCAN", "program": "dft", "energy_above_hull_meV_per_atom": 48, "magnetic_order": "antiferromagnetic"}, "notes_on_the_results": {"notes": ["On their own k-mesh, these sums have 0.34 states per eV and atom at the Fermi level."]}, "run_times": {"this_property": ["r²SCAN single point with band energies, 3 runs (8 atoms, 2,048 k-points, spin-polarised): from 72 s (bands at 75 k-points) to 88 s (bands at 320 k-points) on 16 vCPUs (Intel Xeon), summing to 4.1 min.", "BoltzTraP2, band interpolation and Boltzmann transport, 2 runs (8 atoms): 5 s (12 bands, 75 irreducible k-points) and 5 s (10 bands, 168 irreducible k-points) on 4 vCPUs (AMD EPYC).", "Together these used 67 vCPU-minutes."]}}